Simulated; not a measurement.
{"formula": "Y4Nb2Zn3C3", "space_group": "C2/c", "property": "plasma frequency and Fermi velocity", "method": {"name": "r²SCAN", "program": "The DFT code and BoltzTraP2 26.3.1", "known_error": "In our tests on 28 metals, its plasma frequencies missed the measured ones by 13% in the median and were mostly too high, most of all in the magnets Fe and FeSn, at 1.7 and 2.6 times the measured."}, "notes": ["BoltzTraP2 interpolated the bands from 2658 irreducible k-points. The sums over the Fermi surface are at 300 K, without spin–orbit coupling. The plasma frequency is Drude's, unscreened. All electrons are taken to have one mean free path λ, which isn't calculated. Correlations that make electrons heavier are left out."], "values": {"plasma_frequency_eV": 1.41, "rms_fermi_velocity_1e5_m_per_s": 1.74, "resistivity_times_mean_free_path_1e-16_ohm_m2": 47.0, "lowest_plasma_frequency_eV": 1.37, "highest_plasma_frequency_eV": 1.46, "resistivity_times_mean_free_path_along_best_axis_1e-16_ohm_m2": 43.1, "resistivity_times_mean_free_path_along_worst_axis_1e-16_ohm_m2": 50.7}, "structure": {"cell": {"a": 10.361, "b": 5.986, "c": 14.624, "beta": 105.01}, "sites": [["Y", "8f", 0.1218, 0.0704, 0.1056], ["Y", "8f", 0.2053, 0.0906, 0.3945], ["Nb", "8f", 0.0654, 0.4087, 0.9297], ["Zn", "4e", 0, 0.826, 0.25], ["Zn", "8f", 0.1185, 0.4642, 0.2476], ["C", "4c", 0.25, 0.25, 0], ["C", "8f", 0.0733, 0.2801, 0.5002]], "relaxed_in": "r²SCAN", "starting_structure": "a calculated one from the Open Quantum Materials Database"}, "ground_state": {"method": "r²SCAN", "program": "dft", "energy_above_hull_meV_per_atom": 65, "magnetic_order": "none"}, "notes_on_the_results": {"notes": ["The plasma frequency is 1.46 eV at 13° from the normal to the ab plane, 1.40 at 13° from a and 1.37 along b, with a root mean square of 1.41. On their own k-mesh, these sums have 0.46 states per eV and atom at the Fermi level.", "The resistivity times λ is 43.1 × 10⁻¹⁶ Ω m² at 3° from the normal to the ab plane, 47.7 at 3° from a and 50.7 along b, with a harmonic mean of 47.0."]}, "run_times": {"this_property": ["r²SCAN single point with band energies, 11 runs (24 atoms, 120 k-points): from 48 s (bands at 57 k-points) to 4.1 min (bands at 886 k-points) on 16 vCPUs (Intel Xeon), summing to 24 min.", "BoltzTraP2, band interpolation and Boltzmann transport, 5 runs (24 atoms): from 3 s (10 bands, 57 irreducible k-points) to 37 s (11 bands, 2,658 irreducible k-points) on 4 vCPUs (AMD EPYC), summing to 53 s.", "Together these used 6.5 vCPU-hours."]}}